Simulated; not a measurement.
{"formula": "TaFeRuIr", "space_group": "Pmmm", "property": "magnetic moments under pressure", "method": {"name": "r²SCAN, from cells of slightly less and more volume with the shape and atoms relaxed, at 0 K", "program": "dft", "known_error": "In our tests of r²SCAN on three strongly magnetic metals, the net moment's fall with pressure was within 12% of the measured one in two of them, but three times too small in YFe₂, and in 29 crystals whose d ln m/d ln V was 1 or more, another meta-GGA found no magnetic order in half, and typically differed by a factor of two in the rest."}, "notes": ["The values leave out spin–orbit coupling.", "The remaining notes are on the crystal's structure and ground state.", "r²SCAN puts the magnetic metals Cr, Fe and Co too low in energy beside many of their compounds, so one that has been made can seem unstable, most of all where that element is among its competing phases.", "r²SCAN can give a metal moments that are too large, or that the real one lacks, and can choose the wrong order."], "values": {"log_moment_slope_with_log_volume": 1.48, "hydrostatic_bulk_modulus_GPa": 243}, "structure": {"cell": {"a": 3.524, "b": 3.997, "c": 4.08}, "sites": [["Ta", "1a", 0, 0, 0], ["Fe", "1g", 0, 0.5, 0.5], ["Ru", "1f", 0.5, 0.5, 0], ["Ir", "1d", 0.5, 0, 0.5]], "relaxed_in": "r²SCAN", "starting_structure": "a calculated one from the Alexandria database"}, "ground_state": {"method": "r²SCAN", "program": "dft", "energy_above_hull_meV_per_atom": 70, "magnetic_order": "antiferromagnetic"}, "notes_on_the_results": {"notes": ["With 2% less and more volume (steps of 0.02 in ln V), and the shape and atoms relaxed, in the same magnetic order, the pressure changes by +5.09 and −4.65 GPa, which is a bulk modulus of 243 GPa. Each 1% of volume changes a by −0.07%, b by 0.56% and c by 0.51%.", "The integral of the spin density's size, which is 0.86 μB per atom, changes by −3.08% when squeezed and by +2.83% when stretched, so d ln m/d ln V is 1.48."]}, "run_times": {"this_property": ["r²SCAN relaxation in a fixed cell, 6 runs (8 atoms, 800 k-points, spin-polarised, 1 step): 10 to 19 s each on 16 vCPUs (AMD EPYC), summing to 92 s."]}}